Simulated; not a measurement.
{"formula": "Sr5Nb4O15", "space_group": "P-3c1", "property": "core-level shift in X-ray photoemission", "of": {"line": "Nb 3d", "reference": "niobium, in space group 229"}, "method": {"name": "r²SCAN without spin–orbit coupling, with a core electron taken out of one atom in a supercell of 144 atoms, and the valence electrons relaxed (ΔSCF). Our own script subtracts the reference crystal's result", "program": "VASP 6.6.1, with our DFT code and pydefect 0.10.1 for a charged supercell's images", "known_error": "In our tests on 16 lines of oxides with a gap, 11 shifts were 0.4 to 1.5 eV above the measured ones, by 1.1 on average, and the others, which were Ti's and those of the narrow-gap Bi₂O₂Se, were up to 0.8 below them."}, "notes": ["The hole leaves the supercell charged. The screening part includes a correction of +0.20 eV for its periodic images, with the electrons' permittivity of 4.1 to 4.7 that our DFT code gives in r²SCAN.", "Counted from the valence band's top, as the known error's measurements of such crystals are too, a shift tells as much of that top as of the atom's charge. Counted from the Fermi level, as most spectra are, the line would lie higher by up to that top's real distance from the conduction band. The top is r²SCAN's, whose error differs between kinds of state, so a small shift between two crystals with unlike tops may be the functional's.", "The sites of Nb are numbered as the structure lists them, and a value without a site is the mean over its atoms.", "A positive shift is a higher binding energy than the reference's. The initial-state part is from the level's depth in the ground state, and the screening part is positive where the hole is screened less well than in the reference. Satellites, vibrations and surfaces are left out.", "The level's depth is from the crystal's own cell, and the screening part from two runs of the supercell with the same settings, with the hole and without. There the hole's atom is a species of its own, and the others may have softer PAW files.", "The reference was calculated at its measured structure.", "The remaining notes are on the crystal's structure and ground state.", "In a wide-gap oxide of Ti, V, Nb, Ta, Mo or W, the gap in r²SCAN is typically 0 to 15% below the measured edge of absorption, by our tests."], "values": {"binding_energy_from_the_valence_band_top_eV": 204.41, "binding_energy_shift_eV": 2.11, "initial_state_part_eV": 0.24, "screening_part_eV": 1.87, "binding_energy_from_the_valence_band_top_by_site_eV": {"Nb1": 204.17, "Nb2": 204.65}, "binding_energy_shift_by_site_eV": {"Nb1": 1.87, "Nb2": 2.35}, "initial_state_part_by_site_eV": {"Nb1": -0.12, "Nb2": 0.6}, "screening_part_by_site_eV": {"Nb1": 1.99, "Nb2": 1.75}, "counted_from": "the valence band's top", "reference_counted_from": "the Fermi level"}, "structure": {"cell": {"a": 5.671, "c": 22.955}, "sites": [["Sr", "2a", 0, 0, 0.25], ["Sr", "4d", "1/3", "2/3", 0.0297], ["Sr", "4d", "1/3", "2/3", 0.3584], ["Nb", "4c", 0, 0, 0.0906], ["Nb", "4d", "1/3", "2/3", 0.1972], ["O", "6f", 0.4571, 0, 0.25], ["O", "12g", 0.1025, 0.3322, 0.4444], ["O", "12g", 0.12, 0.3321, 0.6539]], "relaxed_in": "r²SCAN", "starting_structure": "a measured one from the Crystallography Open Database"}, "ground_state": {"method": "r²SCAN", "program": "our DFT code", "energy_above_hull_meV_per_atom": 0, "magnetic_order": "none"}, "run_times": {"this_property": ["Our DFT code, r²SCAN DFPT permittivity and Born charges with their ground state (48 atoms, 16 k-points, further k-points of its own for the field's response): 2.1 min on 16 vCPUs (AMD EPYC).", "pydefect, image-charge correction: 1 s on 4 vCPUs (Intel Xeon).", "Its runs, timed or not, include those on its reference."]}}